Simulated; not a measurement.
{"formula": "Fe3S", "space_group": "I-4", "property": "magnetic moments under pressure", "method": {"name": "r²SCAN, from cells of slightly less and more volume with the shape and atoms relaxed, at 0 K", "program": "dft", "known_error": "In our tests of r²SCAN on three strongly magnetic metals, the net moment's fall with pressure was within 12% of the measured one in two of them, but three times too small in YFe₂, and in 29 crystals whose d ln m/d ln V was 1 or more, another meta-GGA found no magnetic order in half, and typically differed by a factor of two in the rest."}, "notes": ["The remaining notes are on the crystal's structure and ground state.", "r²SCAN can give a metal moments that are too large, or that the real one lacks, and can choose the wrong order.", "r²SCAN puts the magnetic metals Cr, Fe and Co too low in energy beside many of their compounds, so this crystal's energy above the hull may be too high."], "caution": "The crystal's structure or ground state is in some doubt; see the notes after the results.", "values": {"log_moment_slope_with_log_volume": 0.37, "hydrostatic_bulk_modulus_GPa": 133}, "measured": ["Measured: bulk modulus 150 GPa (powder, 295 K, Synchrotron X-ray diffraction in a diamond-anvil cell).", "Measured: bulk modulus 170 GPa (tetragonal, Cr3P type, 300 K, isothermal, fitted with K' = 2.6, X-ray diffraction compression).", "Measured: bulk modulus 156 GPa (tetragonal, Cr3P type, 300 K, isothermal, fitted with K' = 3.8, NaCl-B2 pressure scale, X-ray diffraction compression)."], "structure": {"cell": {"a": 9.036, "c": 4.81}, "sites": [["Fe", "8g", 0.0397, 0.1549, 0.2189], ["Fe", "8g", 0.082, 0.6025, 0.027], ["Fe", "8g", 0.1653, 0.7187, 0.4952], ["S", "8g", 0.0515, 0.2039, 0.7376]], "relaxed_in": "r²SCAN", "starting_structure": "a calculated one from the Materials Cloud three-dimensional crystals database, as copied in the data set Massive Atomic Diversity"}, "ground_state": {"method": "r²SCAN", "program": "dft", "energy_above_hull_meV_per_atom": 191, "magnetic_order": "ferromagnetic"}, "notes_on_the_results": {"notes": ["With 2% less and more volume (steps of 0.02 in ln V), and the shape and atoms relaxed, in the same magnetic order, the pressure changes by +3.01 and −2.29 GPa, which is a bulk modulus of 133 GPa. Each 1% of volume changes a by 0.18% and c by 0.64%.", "The integral of the spin density's size, which is 2.30 μB per atom, changes by −0.62% when squeezed and by +0.85% when stretched, so d ln m/d ln V is 0.37. The net moment changes by −0.036 and +0.069 μB per formula unit.", "The remaining notes are on the crystal's structure and ground state.", "Another structure of this formula, one from the Materials Project in space group Pnma, lies 23 meV per atom below the crystal."]}, "run_times": {"this_property": ["r²SCAN relaxation in a fixed cell, 7 runs (16 atoms, 500 k-points, spin-polarised): from 45 s (2 steps) to 2.3 min (5 steps) on 16 vCPUs (AMD EPYC), summing to 10 min."]}}